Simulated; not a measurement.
{"formula": "C4H3AgN2O", "space_group": "P2_1/c", "property": "electric field gradients and quadrupole couplings", "method": {"name": "r²SCAN+rVV10", "program": "dft", "known_error": "In our tests on 74 crystals, 83 quadrupole couplings of various elements lay typically 10% from the measured ones, and within 25% four times in five, though small ones can be far off."}, "notes": ["The gradients are for atoms at rest. Vzz is the tensor's principal value of largest size. A coupling is the size of eQVzz/h, for the isotope's tabulated quadrupole moment Q (Stone, IAEA, INDC(NDS)-0833, 2021). A site's number counts its element's sites in the structure's order.", "Our tests had no ²H, and no ¹⁴N in a molecule. Where water or a CH₃, NH₃ or NH₄ group turns, a measured coupling is an average, and can be far smaller.", "The remaining notes are on the crystal's structure and ground state.", "r²SCAN+rVV10 puts Cu's and Ag's filled d levels too high, so such a compound's gap is typically 0.6 to 1.1 eV too narrow, and can close."], "caution": "Some of these results are doubtful; see the notes after them.", "values": {"sites": {"Ag": {"Vzz_1e21_V_per_m2": -18.8, "asymmetry": 0.38}, "C1": {"Vzz_1e21_V_per_m2": 3.07, "asymmetry": 0.79}, "C2": {"Vzz_1e21_V_per_m2": 3.17, "asymmetry": 0.63}, "C3": {"Vzz_1e21_V_per_m2": 3.61, "asymmetry": 0.92}, "C4": {"Vzz_1e21_V_per_m2": 2.08, "asymmetry": 0.41}, "O": {"Vzz_1e21_V_per_m2": -13.3, "asymmetry": 0.53, "isotope": "17O", "quadrupole_coupling_size_MHz": 8.26, "highest_NQR_line_MHz": 2.36}, "N1": {"Vzz_1e21_V_per_m2": -4.4, "asymmetry": 0.45, "Vzz_axis": "at 59° to its shortest bond (to C)", "isotope": "14N", "quadrupole_coupling_size_MHz": 2.17, "highest_NQR_line_MHz": 1.87}, "N2": {"Vzz_1e21_V_per_m2": -4.82, "asymmetry": 0.44, "Vzz_axis": "at 59° to its shortest bond (to C)", "isotope": "14N", "quadrupole_coupling_size_MHz": 2.38, "highest_NQR_line_MHz": 2.05}, "H1": {"Vzz_1e21_V_per_m2": 2.83, "asymmetry": 0.07, "isotope": "2H", "quadrupole_coupling_size_MHz": 0.196, "highest_NQR_line_MHz": 0.15}, "H2": {"Vzz_1e21_V_per_m2": 2.71, "asymmetry": 0.08, "isotope": "2H", "quadrupole_coupling_size_MHz": 0.188, "highest_NQR_line_MHz": 0.145}, "H3": {"Vzz_1e21_V_per_m2": 2.76, "asymmetry": 0.07, "isotope": "2H", "quadrupole_coupling_size_MHz": 0.191, "highest_NQR_line_MHz": 0.147}}}, "structure": {"cell": {"a": 7.391, "b": 5.295, "c": 12.61, "beta": 119.17}, "sites": [["Ag", "4e", 0.1308, 0.238, 0.0452], ["C", "4e", 0.1667, 0.1968, 0.8058], ["C", "4e", 0.2745, 0.6591, 0.4314], ["C", "4e", 0.3331, 0.6129, 0.2609], ["C", "4e", 0.3652, 0.7463, 0.361], ["O", "4e", 0.2679, 0.7156, 0.0138], ["N", "4e", 0.1869, 0.0796, 0.9039], ["N", "4e", 0.2254, 0.1085, 0.7282], ["H", "4e", 0.0955, 0.1185, 0.2873], ["H", "4e", 0.3883, 0.6806, 0.2008], ["H", "4e", 0.4536, 0.5795, 0.8866]], "relaxed_in": "r²SCAN+rVV10", "starting_structure": "a measured one from the Crystallography Open Database"}, "ground_state": {"method": "r²SCAN+rVV10", "program": "dft", "energy_above_hull_meV_per_atom": 249, "magnetic_order": "none"}, "notes_on_the_results": {"notes": ["By Löwdin's projections, N1's p orbital along the axis of Vzz holds 1.53 electrons, and the two across it 1.24 each on average; N2's p orbital along the axis of Vzz holds 1.54 electrons, and the two across it 1.24 each on average. These counts move charge from anions to cations, so they compare only between sites with like neighbours, and to about 0.03 electron. In our tests such counts followed large changes of a gradient, but not always those of about 10%.", "Where the asymmetry is near 1, Vzz's sign and axis say little.", "The remaining notes are on the crystal's structure and ground state.", "Its volume ends 6% smaller than in the measured structure from which it began. The calculation leaves out thermal and zero-point expansion."]}, "run_times": {"this_property": ["r²SCAN+rVV10 single point with electric field gradients (44 atoms, 105 k-points): 20 s on 16 vCPUs (AMD EPYC).", "r²SCAN+rVV10 single point (44 atoms, 105 k-points): 26 s on 16 vCPUs (AMD EPYC).", "Together these used 12 vCPU-minutes."]}}